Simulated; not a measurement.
{"formula": "C4H10INO", "space_group": "P2_1/c", "property": "refractive index and optical absorption", "method": {"name": "r²SCAN+rVV10 by independent particles, moved to HSE06's gap, without excitons, local fields, phonons or spin–orbit coupling", "program": "dft", "known_error": "In our tests on three crystals of molecules or rare-gas atoms the refractive index was 6 to 9% too high, partly because their relaxed cells are denser than the measured ones."}, "notes": ["If p, d or f levels of I form a band edge, spin–orbit coupling mixes them, which can brighten a weak or forbidden transition, though not one that parity forbids, and can shrink the spread between polarisations.", "The onsets rest on HSE06's gap, which is too narrow in such crystals, and leave out excitons, which lower a real edge and so take back much of that error, or reverse it. In our two tests, that gap lay 0.3 and 0.4 eV above the measured edge of absorption.", "The remaining notes are on the crystal's structure and ground state.", "In a crystal of molecules, the gap in r²SCAN+rVV10 was typically 35 to 45% narrower than by G₀W₀ in our tests.", "With spin–orbit coupling a gap in r²SCAN+rVV10 is usually too narrow, so it needn't be nearer the real one than the gap without."], "caution": "Some of these results are doubtful; see the notes after them.", "values": {"refractive_index_at_long_wavelengths": 1.71, "electronic_permittivity": 2.91, "refractive_index_at_589_nm": 1.73, "refractive_index_at_589_nm_by_polarisation": {"at 5° from c": 1.72, "along b": 1.72, "nearly perpendicular to the bc plane": 1.76}, "birefringence_at_long_wavelengths": 0.039, "birefringence_at_589_nm": 0.043, "abbe_number": 37, "onset_of_direct_absorption_at_1_per_μm_eV": 5.66, "onset_above_band_gap_eV": 0.05, "onset_of_direct_absorption_at_10_per_μm_eV": 6.02, "direct_absorption_at_589_nm_per_μm": 0, "efficiency_of_an_ideal_solar_cell_0.5_μm_thick_by_direct_absorption_percent": 0.0}, "structure": {"cell": {"a": 6.559, "b": 10.285, "c": 10.058, "beta": 98.92}, "sites": [["C", "4e", 0.1749, 0.0245, 0.1953], ["C", "4e", 0.178, 0.7153, 0.7167], ["C", "4e", 0.2984, 0.0074, 0.0815], ["C", "4e", 0.3019, 0.7188, 0.6021], ["H", "4e", 0.0098, 0.0281, 0.158], ["H", "4e", 0.0131, 0.7226, 0.6791], ["H", "4e", 0.1111, 0.5813, 0.8585], ["H", "4e", 0.2208, 0.1124, 0.2528], ["H", "4e", 0.2236, 0.7072, 0.2894], ["H", "4e", 0.2609, 0.0859, 0.009], ["H", "4e", 0.2657, 0.6916, 0.0458], ["H", "4e", 0.3621, 0.5849, 0.8405], ["H", "4e", 0.4644, 0.0117, 0.1201], ["H", "4e", 0.4682, 0.7174, 0.64], ["O", "4e", 0.2495, 0.6124, 0.5128], ["N", "4e", 0.2118, 0.5884, 0.7891], ["I", "4e", 0.2568, 0.1169, 0.5859]], "relaxed_in": "r²SCAN+rVV10", "starting_structure": "a measured one from the Crystallography Open Database"}, "ground_state": {"method": "r²SCAN+rVV10", "program": "dft", "energy_above_hull_meV_per_atom": 148, "magnetic_order": "none"}, "notes_on_the_results": {"notes": ["Every transition is moved up by 0.67 eV, which makes the least direct gap 5.61 eV, as in HSE06. That is also its band gap.", "The transition across r²SCAN+rVV10's least direct gap, at Γ, is weak: its Kane energy 2|p|²/m is 0.57 eV, as a mean over polarisations. The first transition at that point whose mean Kane energy is 1 eV or more lies 0.26 eV higher.", "Some polarisation reaches 1 per μm at 5.62 eV, and at 5.86 eV all of them do, a spread of 0.24 eV. The first polarisation lies along b and the last at 34° from c, 90° apart.", "Up to 13 eV, the mean ε₂, smoothed by 0.1 eV, has a peak of 3.6 at 7.6 eV.", "Spin–orbit coupling, which is left out, narrows the least direct gap by 0.23 eV, and may move the onsets by as much.", "The remaining notes are on the crystal's structure and ground state.", "Its volume ends 5% smaller than in the measured structure from which it began. The calculation leaves out thermal and zero-point expansion."]}, "run_times": {"this_property": ["HSE06 single point with band energies (68 atoms, 12 k-points, bands at 6 k-points): 57 s on 32 vCPUs (Intel Xeon).", "r²SCAN+rVV10 single point with independent-particle optics (68 atoms, 36 k-points, 271 bands, k·p interpolation between the k-points): 73 s on 16 vCPUs (Intel Xeon).", "r²SCAN+rVV10 single point with independent-particle optics (68 atoms, 36 k-points, 1 k-point for the optics, 110 empty bands): 32 s on 16 vCPUs (Intel Xeon).", "Together these used 58 vCPU-minutes."]}}